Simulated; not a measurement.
{"formula": "ScMg3Zn8", "space_group": "R3m", "property": "electric field gradients and quadrupole couplings", "method": {"name": "r²SCAN", "program": "dft", "known_error": "In our tests on 74 crystals, 83 quadrupole couplings of various elements lay typically 10% from the measured ones, and within 25% four times in five, though small ones can be far off."}, "notes": ["The gradients are for atoms at rest. Vzz is the tensor's principal value of largest size. A coupling is the size of eQVzz/h, for the isotope's tabulated quadrupole moment Q (Stone, IAEA, INDC(NDS)-0833, 2021). A site's number counts its element's sites in the structure's order."], "caution": "Some of these results are doubtful; see the notes after them.", "values": {"sites": {"Sc": {"Vzz_1e21_V_per_m2": -0.57, "asymmetry": 0.0, "Vzz_axis": "along c (towards a neighbouring Mg)", "isotope": "45Sc", "quadrupole_coupling_size_MHz": 3.01, "highest_NQR_line_MHz": 0.646}, "Mg1": {"Vzz_1e21_V_per_m2": -0.27, "asymmetry": 0.0, "isotope": "25Mg", "quadrupole_coupling_size_MHz": 1.3, "highest_NQR_line_MHz": 0.389}, "Mg2": {"Vzz_1e21_V_per_m2": -0.07, "asymmetry": 0.0, "isotope": "25Mg", "quadrupole_coupling_size_MHz": 0.353, "highest_NQR_line_MHz": 0.106}, "Mg3": {"Vzz_1e21_V_per_m2": 0.3, "asymmetry": 0.0, "isotope": "25Mg", "quadrupole_coupling_size_MHz": 1.46, "highest_NQR_line_MHz": 0.437}, "Zn1": {"Vzz_1e21_V_per_m2": 0.65, "asymmetry": 0.0, "isotope": "67Zn", "quadrupole_coupling_size_MHz": 1.91, "highest_NQR_line_MHz": 0.573}, "Zn2": {"Vzz_1e21_V_per_m2": -1.74, "asymmetry": 0.0, "isotope": "67Zn", "quadrupole_coupling_size_MHz": 5.15, "highest_NQR_line_MHz": 1.54}, "Zn3": {"Vzz_1e21_V_per_m2": 1.77, "asymmetry": 0.79, "isotope": "67Zn", "quadrupole_coupling_size_MHz": 5.21, "highest_NQR_line_MHz": 1.43}, "Zn4": {"Vzz_1e21_V_per_m2": 1.88, "asymmetry": 0.3, "isotope": "67Zn", "quadrupole_coupling_size_MHz": 5.54, "highest_NQR_line_MHz": 1.63}}}, "structure": {"cell": {"a": 5.157, "c": 25.304}, "sites": [["Sc", "3a", 0, 0, 0], ["Mg", "3a", 0, 0, 0.1243], ["Mg", "3a", 0, 0, 0.4986], ["Mg", "3a", 0, 0, 0.6236], ["Zn", "3a", 0, 0, 0.312], ["Zn", "3a", 0, 0, 0.8123], ["Zn", "9b", 0.1664, 0.8336, 0.3953], ["Zn", "9b", 0.1659, 0.8341, 0.8953]], "relaxed_in": "r²SCAN", "starting_structure": "a calculated one from the Alexandria database"}, "ground_state": {"method": "r²SCAN", "program": "dft", "energy_above_hull_meV_per_atom": 16, "magnetic_order": "none"}, "notes_on_the_results": {"notes": ["At Sc, a coarser mesh of k-points changes the gradient by 11%.", "At Mg1, Mg2, Mg3, Zn1, Zn2, Zn3 and Zn4, a coarser mesh of k-points may change the gradient by up to a quarter, or by 0.04 × 10²¹ V/m² where it is small.", "The remaining notes are on the crystal's structure and ground state.", "The crystal lies 16 meV per atom above another structure of this formula, one from the Materials Project in space group P3m1."]}, "run_times": {"this_property": ["r²SCAN single point with electric field gradients (12 atoms, 1,323 k-points): 19 s on 16 vCPUs (Intel Xeon).", "r²SCAN single point with electric field gradients (12 atoms, 500 k-points): 62 s on 4 vCPUs (Intel Xeon).", "Together these used 9.2 vCPU-minutes."]}}